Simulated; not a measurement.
{"formula": "Nb8PdSi2Sb4", "space_group": "I-42m", "property": "relaxed structure and formation energy", "method": {"name": "r²SCAN", "program": "dft", "known_error": "On compounds other than oxides and halides in our tests, it missed measured formation enthalpies by 0.06 eV per atom and volumes by 1.6% on average. Its competing phases and elements may have used any of our builds. Put on one zero, their energies agreed within 0.13 meV per atom in nine of ten, but about one magnetic run in fifty ended in another state."}, "notes": ["A learned potential took the relaxation's first steps, and DFT finished it. No distortion of lower symmetry was looked for, except any that an order of spins or orbitals brings, so the crystal may be unstable against one.", "The values with spin–orbit coupling rest on a further run, with no atom moved. All the others leave it out.", "The hull is built from a list of measured and predicted phases of these elements, in the same method. Most of those were relaxed by a learned potential and then loosely by DFT, which in a few left the potential's cell as it was.", "In our tests the cohesive energies of 22 transition metals missed by 0.4 eV per atom on average, and a compound carries its elements' errors in proportion.", "The states at the Fermi level are averaged over about 0.1 eV.", "Our list of phases has no other structure of this formula, so none was compared.", "The relaxed crystal is itself among the listed phases, one from the Materials Project."], "structure": {"cell": {"a": 10.513, "c": 4.976}, "sites": [["Nb", "16j", 0.0807, 0.2944, 0.245], ["Pd", "2a", 0, 0, 0], ["Si", "4c", 0, 0.5, 0], ["Sb", "8i", 0.1518, 0.1518, 0.7258]], "relaxed_in": "r²SCAN", "before_relaxation": {"source": "a calculated one from the Materials Project", "space_group": "I-42m", "cell": {"a": 10.537, "c": 5.011}, "sites": [["Nb", "16j", 0.0809, 0.2936, 0.2446], ["Pd", "2a", 0, 0, 0], ["Si", "4c", 0, 0.5, 0], ["Sb", "8i", 0.1519, 0.1519, 0.7242]]}}, "values": {"formation_energy_eV_per_atom": -0.534, "energy_above_hull_meV_per_atom": 0, "cohesive_energy_eV_per_atom": 5.54, "band_gap_eV": 0.0, "states_at_fermi_level_per_eV_per_atom": 0.52, "unenhanced_sommerfeld_coefficient_mJ_per_K2_per_mol_of_atoms": 1.23, "density_g_per_cm3": 8.41, "volume_Å3_per_atom": 18.33, "magnetic_order": "none", "formation_energy_with_spin_orbit_eV_per_atom": -0.533, "band_gap_with_spin_orbit_eV": 0.0, "states_at_fermi_level_with_spin_orbit_per_eV_per_atom": 0.52, "dimensions_of_bonding": 3, "is_polar": false, "nearest_neighbours_Å": {"Si–Si": 2.49, "Nb–Si": 2.62, "Pd–Sb": 2.64}, "neighbours": {"Nb": "2 Si at 2.62 and 2.65 Å, 4 Sb (2 at 2.87, 1 at 2.92 and 1 at 3.08 Å) and 7 Nb at 2.97 to 3.28 Å", "Pd": "4 Sb at 2.64 Å [tetrahedron, angles 106 to 118°]", "Si": "2 Si at 2.49 Å and 8 Nb (4 at 2.62 and 4 at 2.65 Å)", "Sb": "1 Pd at 2.64 Å and 8 Nb (4 at 2.87, 2 at 2.92 and 2 at 3.08 Å)"}, "shortest_distances_of_other_pairs_Å": {"Nb–Pd": 3.43, "Sb–Sb": 3.84}, "lowest_mixture_of_other_formulas": [{"formula": "Nb4SiSb2", "space_group": "I4/mcm", "share_of_atoms": 0.887, "formation_energy_eV_per_atom": -0.528, "structure_is_by_analogy": true}, {"formula": "Pd8Sb3", "space_group": "R-3c", "share_of_atoms": 0.049, "formation_energy_eV_per_atom": -0.45, "structure_is_from": "the Materials Project"}, {"formula": "NbPd2", "space_group": "Immm", "share_of_atoms": 0.047, "formation_energy_eV_per_atom": -0.436, "structure_is_from": "the Materials Project"}, {"formula": "Nb5Si3", "space_group": "I4/mcm", "share_of_atoms": 0.018, "formation_energy_eV_per_atom": -0.738, "structure_is_from": "the Materials Project"}], "energy_above_that_mixture_meV_per_atom": -10}, "notes_on_the_results": {"notes": ["The formation energy is relative to bcc Nb, fcc Pd (ferromagnetic in r²SCAN, unlike the real metal; the moments lower that metal by about 10 meV per Pd atom), diamond Si and rhombohedral Sb.", "No lower state came from starting with parallel or opposed spins."]}, "run_times": {"relaxation_and_ground_state": ["The learned potential PET-MAD, first guess at the structure, which DFT may not use (15 atoms): 16 s on 4 vCPUs (AMD EPYC).", "r²SCAN single point, 6 runs (15 atoms): from 20 s (160 k-points, light settings) to 43 s (160 k-points, spin-polarised, light settings) on 4 vCPUs (AMD EPYC), summing to 3.5 min.", "r²SCAN single point, 5 runs (spin-polarised, light settings): from 17 s (15 atoms, 160 k-points) to 36 s (30 atoms, 80 k-points) on 16 vCPUs, summing to 2.0 min.", "r²SCAN relaxation (15 atoms, 160 k-points, 5 steps): 18 s on 16 vCPUs (AMD EPYC).", "r²SCAN single point with band energies (15 atoms, 160 k-points, bands at 129 k-points): 17 s on 16 vCPUs (AMD EPYC).", "r²SCAN single point with density of states (15 atoms, 81 k-points, 648-point k-mesh for the density of states): 17 s on 16 vCPUs (AMD EPYC).", "r²SCAN+SOC single point with density of states (15 atoms, 81 k-points, 648-point k-mesh for the density of states): 45 s on 16 vCPUs (AMD EPYC).", "Together these used 73 vCPU-minutes."]}}